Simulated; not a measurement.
{"formula": "As2Se3", "space_group": "P2_1/c", "property": "infrared spectrum", "method": {"name": "r²SCAN+rVV10, from the harmonic vibrations at Γ and the Born charges, with the response to a field in r²SCAN", "program": "dft", "known_error": "In our tests of r²SCAN on 200 measured infrared and Raman lines of 41 crystals, half of the frequencies were within 1.6% and nine in ten within 7%, soft ones worst, but no intensity was compared with a measurement."}, "notes": ["By symmetry, the optical modes are 15Ag + 15Bg, seen in Raman spectra alone; and 14Au + 13Bu, seen in infrared spectra alone.", "The lines are at their harmonic, transverse frequencies. Stability away from Γ wasn't calculated. Only some are described one by one, mostly the strongest. Intensities are areas, averaged over directions and for a mole of the formula as it's written. A relative one has the largest as 100, and is null where symmetry forbids the line. Brackets give the direction of the field that is absorbed. Only the main shares of the kinetic energy are given. A line with no motion named may still stretch bonds.", "The remaining notes are on the crystal's structure and ground state.", "The gap in r²SCAN+rVV10 is typically 20 to 30% too narrow, by our tests."], "caution": "Some of these results are doubtful; see the notes after them.", "values": {"infrared_active_lines": 27, "strongest_line_cm-1": 196, "its_intensity_km_per_mol": 215, "total_intensity_km_per_mol": 586, "highest_polar_longitudinal_frequency_cm-1": 281, "lines": [{"frequency_cm-1": 20, "symmetry": "Ag", "relative_intensity": null, "raman_active": true, "kinetic_energy": "Se 62%, As 38%"}, {"frequency_cm-1": 90, "symmetry": "Bu (⊥ b)", "relative_intensity": 12, "raman_active": false, "kinetic_energy": "Se 79%, As 21%"}, {"frequency_cm-1": 105, "symmetry": "Bu (⊥ b)", "relative_intensity": 8, "raman_active": false, "kinetic_energy": "Se 82%, As 18%"}, {"frequency_cm-1": 106, "symmetry": "Bu (⊥ b)", "relative_intensity": 5, "raman_active": false, "kinetic_energy": "Se 84%, As 16%"}, {"frequency_cm-1": 130, "symmetry": "Bu (⊥ b)", "relative_intensity": 4, "raman_active": false, "kinetic_energy": "As 57%, Se 43%"}, {"frequency_cm-1": 196, "symmetry": "Bu (⊥ b)", "relative_intensity": 100, "raman_active": false, "kinetic_energy": "Se 52%, As 48%", "motion": "stretches As–Se"}, {"frequency_cm-1": 216, "symmetry": "Bu (⊥ b)", "relative_intensity": 70, "raman_active": false, "kinetic_energy": "As 52%, Se 48%", "motion": "stretches As–Se"}, {"frequency_cm-1": 227, "symmetry": "Bu (⊥ b)", "relative_intensity": 45, "raman_active": false, "kinetic_energy": "Se 56%, As 44%", "motion": "stretches As–Se"}, {"frequency_cm-1": 277, "symmetry": "Au (∥ b)", "relative_intensity": 15, "raman_active": false, "kinetic_energy": "As 57%, Se 43%", "motion": "stretches As–Se"}, {"frequency_cm-1": 282, "symmetry": "Bg", "relative_intensity": null, "raman_active": true, "kinetic_energy": "As 57%, Se 43%", "motion": "stretches As–Se"}], "all_absorbing_lines_cm-1": [37, 48, 51, 72, 74, 90, 94, 100, 105, 106, 107, 121, 127, 130, 143, 196, 197, 216, 223, 227, 232, 245, 250, 251, 253, 273, 277], "their_relative_intensities": [0, 0, 0, 0, 0, 12, 0, 0, 8, 5, 1, 0, 0, 4, 0, 100, 0, 70, 2, 45, 0, 2, 1, 4, 1, 1, 15]}, "structure": {"cell": {"a": 4.327, "b": 10.003, "c": 12.799, "beta": 109.23}, "sites": [["As", "4e", 0.1073, 0.1756, 0.4892], ["As", "4e", 0.3739, 0.1972, 0.7646], ["Se", "4e", 0.1292, 0.6195, 0.5972], ["Se", "4e", 0.3163, 0.0914, 0.3468], ["Se", "4e", 0.441, 0.7022, 0.3782]], "relaxed_in": "r²SCAN+rVV10", "starting_structure": "a measured one from the Crystallography Open Database"}, "ground_state": {"method": "r²SCAN+rVV10", "program": "dft", "energy_above_hull_meV_per_atom": 0, "magnetic_order": "none"}, "notes_on_the_results": {"notes": ["The Born charges, as means over directions and each element's atoms, are 1.94 for As and −1.29 for Se.", "The lowest vibration at Γ, at 20 cm⁻¹, is too near zero to tell whether the crystal would distort."]}, "run_times": {"this_property": ["r²SCAN+rVV10 finite-difference Γ-point phonons with their ground state (20 atoms, 45 k-points): 32 min on 16 vCPUs (Intel Xeon).", "r²SCAN DFPT permittivity and Born charges with their ground state (20 atoms, 45 k-points, 96-point k-mesh for the field's response in a reduced basis): 8.3 min on 16 vCPUs (AMD EPYC).", "Together these used 11 vCPU-hours."]}}